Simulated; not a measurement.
{"reaction": "MnCp(CO)2(thf) → MnCp(CO)(thf) + CO", "what": "Loss of CO from dicarbonyl(cyclopentadienyl)(tetrahydrofuran)manganese as a neutral molecule, in the gas", "ligands": {"Cp": "cyclopentadienyl", "CO": "carbonyl", "thf": "tetrahydrofuran"}, "about": "Each species is calculated as one uncharged molecule in vacuum, in its lowest form found, whatever its form in a real solid, liquid or vapour. Molecules are chosen to fill series, and some have never been made.", "series": ["Loss of CO from MnCp(CO)2Z (Z neutral) as a neutral molecule, in the gas"], "method": {"program": "The DFT code, in Gaussian basis sets, with all electrons and scalar relativity (X2C).", "structures": "Shapes, conformers and spins were searched with the learned potential OrbMol-v2. The lowest few of each spin were then relaxed in PBE0-D3(BJ), which also gave the harmonic vibrations. That used x2c-TZVPPall on C and H, and the energies' basis on other atoms.", "energies": "Single points on those structures, each with a search for lower electronic states, in x2c-TZVPPall (quadruple zeta from K on) with added diffuse functions, and with no counterpoise correction. Open shells are unrestricted, and so is a singlet where that lowers it. Each species has the spin that is lowest in ωB97M-V, which is the main method. ωB97M(2) is a double hybrid. Its second-order term can fail badly for a partly filled d shell, above all in the first row.", "CCSD(T)": "On restricted Hartree–Fock orbitals, in x2c-TZVPPall, plus MP2's change on going to x2c-QZVPPall with added diffuse functions. Hf to Hg instead have cc-pwCVTZ-PP and cc-pwCVQZ-PP, with core potentials. The valence is correlated, with any shells just under it, and the rest is frozen. It isn't extrapolated to a complete basis.", "thermal_terms": "An ideal gas at 1 bar, of rigid rotors with PBE0-D3(BJ)'s unscaled harmonic vibrations. The entropy of modes under about 100 cm⁻¹ is damped by Grimme's formula. Only one conformer counts, so entropies and free energies of floppy molecules are rough. All the methods share these terms, and the spin–orbit shift.", "charges_and_bond_orders": "Intrinsic charges and spin populations come from the DFT code's own form of intrinsic atomic orbitals, and bond orders are Wiberg–Mayer indices in similar orbitals.", "spin_orbit_coupling": "Only degenerate radicals' first-order lowering is counted, from their PBE0 orbitals, or for a free atom from the DFT code's built-in PBE atom."}, "check_against_measurements": "On 25 measured binding enthalpies of neutral ligands (mostly CO on transition metals, and amines and ethers on group 13), ωB97M-V is off by a mean of 13 kJ/mol (12%), and misses the marks that were set beforehand. Its changes between like molecules are 52% off, and 23 of the 27 clear ones have the right sign. The other methods' mean errors are PBE0-D3(BJ) 14% (a miss), r²SCAN-D4 17% (a miss), ωB97M(2) 27% (a miss), CCSD(T) 9.9% on 18. CCSD(T)'s leaves out 2 cases with a free Cu atom or opposed spins, withheld by a rule made after this check showed that such values can be far off.", "check_of_the_search": "Of 139 random reactions that were searched again, with 2.5 times the effort and other random starts, 0 of 263 species and 2 of 32 saddles came out over 4 kJ/mol lower. The largest fall in a barrier was 41 kJ/mol (13%). The reaction enthalpies moved by a mean of 0.1 kJ/mol (0.04%). That leaves out 1 whose repeat hadn't ended.", "doubts": ["Some of these results are doubtful; see the notes after them."], "products_less_reactants": {"enthalpy_at_298_K_kJ_per_mol": {"ωB97M-V": 125.6, "PBE0-D3(BJ)": 133.9, "r²SCAN-D4": 224.8, "ωB97M(2)": 346.5, "CCSD(T)": 189.3}, "agreement": "The 5 values agree on its sign. They span 221 kJ/mol, or 176% of ωB97M-V's.", "its_parts_kJ_per_mol": {"ωB97M-V electronic energy": 140.2, "spin–orbit shift": 0.0, "PBE0-D3(BJ) zero-point energy": -23.2, "heating to 298 K": 8.6}, "PBE0-D3(BJ)_entropy_at_298_K_J_per_mol_K": 217, "ωB97M-V_Gibbs_energy_at_1_bar_kJ_per_mol": {"298 K": 61, "500 K": 18, "700 K": -25}, "D3(BJ)_dispersion's_part_of_PBE0's_value_kJ_per_mol": 12.2}, "the_broken_bond_in_PBE0-D3(BJ)": {"ligand": "CO", "distances_Å": {"Mn–C": 1.763}, "bond_order": 1.12, "relaxed_force_constant_N_per_m": 336, "ligand's_intrinsic_charge_e": -0.2, "ligand's_Bader_charge_e": -0.34, "electronic_energy_to_part_the_unrelaxed_fragments_kJ_per_mol": 268, "their_relaxation_afterwards_kJ_per_mol": {"the rest": -115, "the ligand": -5}}, "ceilings_on_the_rate": {"method": "A rough ceiling, as no path was searched: the equilibrium constant, times the rate at which the two products would rejoin if every collision of hard spheres 5 Å across did so, and at most kT/h. A barrier to rejoining, a change of spin or the need to line up makes the real rate lower, perhaps by powers of ten. It's the forward rate alone, in the high-pressure limit, so a small molecule at a reactor's pressure can be far slower, and a surface far faster. The rates aren't checked against measurements, and an error of 10 kJ/mol changes one 8-fold at 300 °C. The methods share their entropies, whose error can be tenfold too, and isn't in the spread.", "200 °C": {"log10_of_the_rate_per_s": {"ωB97M-V": 7.3, "PBE0-D3(BJ)": 6.4, "r²SCAN-D4": -3.7, "ωB97M(2)": -17.1, "CCSD(T)": 0.3}, "spread_across_methods_in_powers_of_ten": 24.4, "in_ωB97M-V": {"set_by": "the products' parting", "ΔH_kJ_per_mol": 127, "log10_of_the_prefactor_of_exp(−ΔH/RT)_per_s": 21.3}}, "300 °C": {"log10_of_the_rate_per_s": {"ωB97M-V": 9.7, "PBE0-D3(BJ)": 8.9, "r²SCAN-D4": 0.6, "ωB97M(2)": -10.5, "CCSD(T)": 3.8}, "spread_across_methods_in_powers_of_ten": 20.1, "in_ωB97M-V": {"set_by": "the products' parting", "ΔH_kJ_per_mol": 127, "log10_of_the_prefactor_of_exp(−ΔH/RT)_per_s": 21.2}}, "400 °C": {"log10_of_the_rate_per_s": {"ωB97M-V": 11.3, "PBE0-D3(BJ)": 10.6, "r²SCAN-D4": 3.6, "ωB97M(2)": -5.9, "CCSD(T)": 6.3}, "spread_across_methods_in_powers_of_ten": 17.1, "in_ωB97M-V": {"set_by": "the products' parting", "ΔH_kJ_per_mol": 126, "log10_of_the_prefactor_of_exp(−ΔH/RT)_per_s": 21.1}}}, "species": [{"species": "MnCp(CO)2(thf)", "name": "dicarbonyl(cyclopentadienyl)(tetrahydrofuran)manganese", "formula": "C11H13MnO3", "spin": "singlet", "spins_tried": ["singlet", "triplet", "quintet"], "starts_relaxed": {"by the learned potential": 74, "by DFT, until clearly higher": 9}, "in_PBE0-D3(BJ)": {"bonds_to_the_centre": [{"ligand": "Cp", "count": 1, "binds": "by 5 of its 5 possible donor atoms", "distances_Å": {"Mn–C": [2.1, 2.1, 2.146, 2.148, 2.163]}, "sum_of_those_bonds'_orders": 1.32, "ligand's_intrinsic_charge_e": -0.38}, {"ligand": "CO", "count": 2, "distances_Å": {"Mn–C": 1.763}, "bond_order": 1.12, "relaxed_force_constant_N_per_m": 336, "ligand's_intrinsic_charge_e": -0.2}, {"ligand": "thf", "count": 1, "distances_Å": {"Mn–O": 2.079}, "bond_order": 0.25, "relaxed_force_constant_N_per_m": 108, "ligand's_intrinsic_charge_e": 0.15}], "angles_degrees": {"C–Mn–C": [92], "C–Mn–Cp": [122, 123], "C–Mn–O": [96], "Cp–Mn–O": [120]}, "centre's_charge_e": {"intrinsic": 0.63, "Bader": 0.99}, "dipole_moment_D": 4.96, "highest_filled_level_eV": -5.55, "orbital_gap_eV": 5.06, "zero_point_energy_kJ_per_mol": 583.9, "entropy_at_298_K_J_per_mol_K": 512, "strongest_harmonic_infrared_bands_[cm⁻¹,km/mol]": [[610, 56], [824, 52], [956, 61], [1994, 1069], [2053, 879]], "atoms_Å": "Mn 0.000 0.000 0.000; C 1.532 1.243 -0.722; C 1.250 1.631 0.623; C 1.524 0.519 1.445; C 1.971 -0.553 0.644; C 1.974 -0.097 -0.709; H 1.433 1.867 -1.595; H 0.904 2.598 0.951; H 1.354 0.477 2.510; H 2.277 -1.529 0.988; H 2.272 -0.673 -1.572; C -1.181 0.945 -0.906; O -1.877 1.594 -1.558; C -0.402 -1.470 -0.887; O -0.588 -2.412 -1.525; C -2.105 -1.554 3.432; C -3.218 -0.648 2.875; C -2.623 -0.072 1.588; O -1.229 -0.389 1.631; C -1.132 -1.658 2.276; H -1.620 -1.085 4.288; H -2.472 -2.530 3.747; H -3.477 0.138 3.583; H -4.126 -1.209 2.659; H -2.702 1.009 1.497; H -3.060 -0.534 0.697; H -1.415 -2.444 1.567; H -0.092 -1.802 2.563"}}, {"species": "MnCp(CO)(thf)", "name": "carbonyl(cyclopentadienyl)(tetrahydrofuran)manganese", "formula": "C10H13MnO2", "spin": "quintet", "⟨S²⟩_in_ωB97M-V": 6.39, "spins_tried": ["singlet", "triplet", "quintet"], "electronic_energies_of_other_low_spins_over_this_one_kJ_per_mol": {"triplet": {"ωB97M-V": 0.0, "PBE0-D3(BJ)": 7.5, "r²SCAN-D4": -34.3, "ωB97M(2)": -97.2}, "broken-symmetry singlet (a mixture of spins, with ⟨S²⟩ = 0.78 in ωB97M-V)": {"ωB97M-V": 32.2, "PBE0-D3(BJ)": 40.4, "r²SCAN-D4": -19.2, "ωB97M(2)": -88.6}}, "starts_relaxed": {"by the learned potential": 102, "by DFT, until clearly higher": 8}, "in_PBE0-D3(BJ)": {"bonds_to_the_centre": [{"ligand": "Cp", "count": 1, "binds": "by 5 of its 5 possible donor atoms", "distances_Å": {"Mn–C": [2.296, 2.298, 2.396, 2.398, 2.467]}, "sum_of_those_bonds'_orders": 0.58, "ligand's_intrinsic_charge_e": -0.75}, {"ligand": "CO", "count": 1, "distances_Å": {"Mn–C": 1.924}, "bond_order": 0.91, "relaxed_force_constant_N_per_m": 199, "ligand's_intrinsic_charge_e": -0.42}, {"ligand": "thf", "count": 1, "distances_Å": {"Mn–O": 2.263}, "bond_order": 0.15, "relaxed_force_constant_N_per_m": 37, "ligand's_intrinsic_charge_e": 0.07}], "angles_degrees": {"C–Mn–Cp": [137], "C–Mn–O": [101], "Cp–Mn–O": [123]}, "centre's_charge_e": {"intrinsic": 1.1, "Bader": 1.14}, "centre's_intrinsic_spin_population": 4.32, "dipole_moment_D": 6.01, "highest_filled_level_eV": -3.98, "orbital_gap_eV": 2.6, "zero_point_energy_kJ_per_mol": 547.3, "entropy_at_298_K_J_per_mol_K": 532, "strongest_harmonic_infrared_bands_[cm⁻¹,km/mol]": [[779, 173], [915, 75], [1099, 70], [2008, 868], [3050, 52]], "atoms_Å": "Mn 0.000 0.000 0.000; C 0.499 -1.971 1.071; C 1.758 -1.331 0.943; C 1.740 -0.168 1.740; C 0.472 -0.068 2.348; C -0.300 -1.187 1.943; H 0.220 -2.915 0.625; H 2.590 -1.683 0.352; H 2.544 0.547 1.832; H 0.150 0.713 3.019; H -1.297 -1.424 2.283; C 0.371 1.570 -1.047; O 0.623 2.522 -1.657; C -3.325 -1.068 -2.856; C -3.739 -1.993 -1.719; C -2.470 -2.060 -0.893; O -1.840 -0.782 -1.060; C -2.458 -0.056 -2.136; H -4.168 -0.603 -3.366; H -2.737 -1.614 -3.597; H -4.548 -1.544 -1.138; H -4.066 -2.976 -2.055; H -2.641 -2.219 0.171; H -1.790 -2.834 -1.260; H -1.670 0.373 -2.755; H -3.052 0.757 -1.708"}}, {"species": "CO", "name": "carbon monoxide", "formula": "CO", "smiles": "[C-]#[O+]", "spin": "singlet"}], "notes_on_the_results": {"doubts": ["ωB97M-V's reaction energy is 64 kJ/mol below CCSD(T)'s 204 (both electronic), so the main value is unsure.", "The reaction energy by ωB97M(2) lies 122 kJ/mol outside the range of ωB97M-V, PBE0-D3(BJ) and r²SCAN-D4. Either side may be wrong, as where one determinant describes a species badly.", "The methods disagree on the spin of MnCp(CO)(thf): the triplet is lower in r²SCAN-D4 and ωB97M(2). Every value is for the quintet.", "The methods disagree on the spin of MnCp(CO)(thf): the broken-symmetry singlet (a mixture of spins, with ⟨S²⟩ = 0.78 in ωB97M-V) is lower in r²SCAN-D4 and ωB97M(2). Every value is for the quintet.", "The DFT code warned of MnCp(CO)(thf) in CCSD(T) (large singles), so that method's value is less sure."]}, "run_times": ["search over shapes, conformers and spins, with the learned potential OrbMol-v2, 3 runs (2 to 28 atoms): 11 to 755 s each on 4 vCPUs (AMD EPYC, Intel Xeon).", "PBE0-D3(BJ) relaxations and vibrations, in the DFT code, 2 runs (26 to 28 atoms): 3,129 to 3,763 s each on 16 vCPUs (AMD EPYC).", "single points in four functionals, with PBE0's charges and bond orders, in the DFT code, 4 runs (26 to 28 atoms): 554 to 1,224 s each on 16 vCPUs (AMD EPYC).", "PBE0-D3(BJ) relaxations and vibrations, in the DFT code (2 atoms): 6 s on 4 vCPUs (AMD EPYC).", "single points in four functionals, with PBE0's charges and bond orders, in the DFT code (2 atoms): 9 s on 4 vCPUs (AMD EPYC).", "CCSD(T) in a triple-zeta basis, and MP2 in a quadruple-zeta one, in the DFT code, 2 runs (26 to 28 atoms): 102 to 509 s each on one H200.", "CCSD(T) in a triple-zeta basis, and MP2 in a quadruple-zeta one, in the DFT code (2 atoms): 3 s on 4 vCPUs (AMD EPYC).", "PBE0-D3(BJ) single points of the two unrelaxed fragments, in the DFT code (26 atoms): 81 s on 8 vCPUs (AMD EPYC)."]}